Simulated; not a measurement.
{"series": "Exchange of NMe2 in HfCp(NMe2)3 with a co-reactant, in the gas", "what_changes": "the co-reactant", "about": "These values are gathered from the members' own records, and the series may have further members that aren't given here. A pair of members is compared in the methods that have both. The methods disagree on it if two put it in opposite orders, each by more than any stated margin, and it's otherwise too close to tell if one is within that margin. Signs are counted likewise. A percentage is null where the mean size is within the margin. Agreement between methods doesn't show that they're right.", "quantities": [{"quantity": "the reaction's enthalpy at 298 K, in kJ/mol", "methods_and_checks": ["Single points, in Gaussian bases, on PBE0-D3(BJ) structures, with shared vibrational and spin–orbit terms. CCSD(T) is in a triple-zeta basis, with MP2's correction to quadruple zeta. A member may never have been made. The check that follows covers only the members that are marked as within it. On 30 measured exchange enthalpies (nearly all the mean, per ligand, of replacing all of a centre's halides, methyls or hydrides with HF or water), ωB97M-V is off by a mean of 5 kJ/mol (11%), and passes the marks that were set beforehand."], "members": [{"member": "HF, which leaves F on the centre and gives H–NMe2", "ωB97M-V": -116.4, "PBE0-D3(BJ)": -112.5, "r²SCAN-D4": -121.4, "ωB97M(2)": -110.9, "CCSD(T)": -112.1}, {"member": "NH3, which leaves NH2 on the centre and gives H–NMe2", "ωB97M-V": -0.9, "PBE0-D3(BJ)": 1.0, "r²SCAN-D4": 0.0, "ωB97M(2)": 2.4, "CCSD(T)": 3.2}, {"member": "H2O, which leaves OH on the centre and gives H–NMe2", "ωB97M-V": -59.2, "PBE0-D3(BJ)": -55.7, "r²SCAN-D4": -61.0, "ωB97M(2)": -55.0, "CCSD(T)": -56.0}], "agreement": {"margin": 4.0, "all methods": {"on_each_member's_sign": {"agree": 2, "disagree": 0, "too_close_to_tell": 1}, "on_each_pair's_order": {"agree": 3, "disagree": 0}}, "PBE0-D3(BJ) against ωB97M-V": {"on_each_member's_sign": {"agree": 2, "disagree": 0, "too_close_to_tell": 1}, "on_each_pair's_order": {"agree": 3, "disagree": 0}, "mean_difference": 3.1, "mean_absolute_difference_as_percent_of_the_mean_size": 5.3, "mean_absolute_difference_in_changes_between_members_as_percent_of_their_mean_size": 1.7}, "r²SCAN-D4 against ωB97M-V": {"on_each_member's_sign": {"agree": 2, "disagree": 0, "too_close_to_tell": 1}, "on_each_pair's_order": {"agree": 3, "disagree": 0}, "mean_difference": -1.97, "mean_absolute_difference_as_percent_of_the_mean_size": 4.4, "mean_absolute_difference_in_changes_between_members_as_percent_of_their_mean_size": 5.1}, "ωB97M(2) against ωB97M-V": {"on_each_member's_sign": {"agree": 2, "disagree": 0, "too_close_to_tell": 1}, "on_each_pair's_order": {"agree": 3, "disagree": 0}, "mean_difference": 4.33, "mean_absolute_difference_as_percent_of_the_mean_size": 7.4, "mean_absolute_difference_in_changes_between_members_as_percent_of_their_mean_size": 1.9}, "CCSD(T) against ωB97M-V": {"on_each_member's_sign": {"agree": 2, "disagree": 0, "too_close_to_tell": 1}, "on_each_pair's_order": {"agree": 3, "disagree": 0}, "mean_difference": 3.87, "mean_absolute_difference_as_percent_of_the_mean_size": 6.6, "mean_absolute_difference_in_changes_between_members_as_percent_of_their_mean_size": 1.0}}}, {"quantity": "the saddle point's enthalpy over the separate reactants at 298 K, in kJ/mol", "methods_and_checks": ["Single points, in Gaussian bases, on PBE0-D3(BJ) structures, with shared vibrational and spin–orbit terms. CCSD(T) is in a triple-zeta basis, with MP2's correction to quadruple zeta. A member may never have been made. The check that follows covers only the members that are marked as within it. A check on 9 measured activation energies (of β-hydride elimination from alkyls of B, Al and Ga, and of the decay of SiH4, Si2H6 and GeH4) missed its marks, as only 5 gave a saddle in PBE0. With ωB97M-V added for such saddles, 9 of the same cases give one, and ωB97M-V is off by a mean of 10 kJ/mol (6.3%), and most on Si2H6, whose saddle lies under its products. Its changes between like molecules are 83% off, and too few are clear for a verdict. Any complex of the two reactants isn't calculated here. Where a Lewis acid meets a base such as NH3 or H2O, the barrier from their complex can be higher by 100 kJ/mol or more."], "members": [{"member": "HF, which leaves F on the centre and gives H–NMe2", "note": "The saddle lies below the separate reactants, which first bind to each other.", "ωB97M-V": -51.0, "PBE0-D3(BJ)": -52.6, "r²SCAN-D4": -58.8, "ωB97M(2)": -49.8, "CCSD(T)": -45.5}, {"member": "NH3, which leaves NH2 on the centre and gives H–NMe2", "ωB97M-V": 28.9, "PBE0-D3(BJ)": 24.8, "r²SCAN-D4": 23.7, "ωB97M(2)": 30.0, "CCSD(T)": 30.0}, {"member": "H2O, which leaves OH on the centre and gives H–NMe2", "note": "The saddle lies below the separate reactants, which first bind to each other.", "ωB97M-V": -12.2, "PBE0-D3(BJ)": -11.3, "r²SCAN-D4": -16.6, "ωB97M(2)": -10.5, "CCSD(T)": -9.7}], "agreement": {"margin": 4.0, "all methods": {"on_each_member's_sign": {"agree": 3, "disagree": 0}, "on_each_pair's_order": {"agree": 3, "disagree": 0}}, "PBE0-D3(BJ) against ωB97M-V": {"on_each_member's_sign": {"agree": 3, "disagree": 0}, "on_each_pair's_order": {"agree": 3, "disagree": 0}, "mean_difference": -1.6, "mean_absolute_difference_as_percent_of_the_mean_size": 7.2, "mean_absolute_difference_in_changes_between_members_as_percent_of_their_mean_size": 6.3}, "r²SCAN-D4 against ωB97M-V": {"on_each_member's_sign": {"agree": 3, "disagree": 0}, "on_each_pair's_order": {"agree": 3, "disagree": 0}, "mean_difference": -5.8, "mean_absolute_difference_as_percent_of_the_mean_size": 18.9, "mean_absolute_difference_in_changes_between_members_as_percent_of_their_mean_size": 4.3}, "ωB97M(2) against ωB97M-V": {"on_each_member's_sign": {"agree": 3, "disagree": 0}, "on_each_pair's_order": {"agree": 3, "disagree": 0}, "mean_difference": 1.33, "mean_absolute_difference_as_percent_of_the_mean_size": 4.3, "mean_absolute_difference_in_changes_between_members_as_percent_of_their_mean_size": 0.8}, "CCSD(T) against ωB97M-V": {"on_each_member's_sign": {"agree": 3, "disagree": 0}, "on_each_pair's_order": {"agree": 3, "disagree": 0}, "mean_difference": 3.03, "mean_absolute_difference_as_percent_of_the_mean_size": 9.9, "mean_absolute_difference_in_changes_between_members_as_percent_of_their_mean_size": 5.5}}}]}